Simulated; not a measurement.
{"step": "Al(N(CH3)2)(CH3)2* → Al(N(CH3)2)(CH3)* + CH3*", "face": "Mo(321)", "about": "Part of a network of reactions for the thermal atomic layer deposition of Mo on itself. The slab was cut from the crystal at rev-vdW-DF2's lattice (a = 3.149 Å), and is 8.2 Å thick, with its lowest 45% of atoms held. It has narrow (110) terraces, between close-packed steps. In rev-vdW-DF2's tests of this slab with Cl, CO and an adatom, a finer k-mesh than the energies' moved an energy of adsorption by up to 0.02 eV (0.9%), a wider cell (where the site was the same) by 0.010 eV (0.5%), and more held layers by 0.007 eV (0.4%), where the percentages are of those energies' mean size.", "method": "Plane-wave PAW DFT in our DFT code. rev-vdW-DF2 made the structures and vibrations, from starts that learned potentials proposed, and r²SCAN+rVV10, optB88-vdW and RPBE are single points on those structures. optB88-vdW is close kin to rev-vdW-DF2, so their agreement shows little, and RPBE has no dispersion, so it binds large fragments too weakly. A star marks what is adsorbed. Each fragment is alone in its cell on a clean face, where a film that grows is crowded and rough. Energies are electronic, with no zero-point energy unless they say so. The slab is Mo66, with its lowest 30 atoms held, in a cell of 1.11 nm² by 25 Å, with a dipole correction. Its k-mesh is 2×2 shifted for structures and 3×3 for energies, which are extrapolated from a Gaussian smearing of 0.2 eV. Each energy had a search for lower electronic states. rev-vdW-DF2's also tested for a magnet, and the other methods have spin only where it found one. Wavenumbers are with the slab held still, so by the reduced mass the stretch of a bond to one of its atoms is too low, by up to about half where that atom is much the lighter. Reactants and products are each at their lowest found, and apart, from runs that aren't among those timed here. Free molecules and solids were relaxed in rev-vdW-DF2 too, in cells and meshes of their own, and each method has one cutoff for them and the slab. Atoms count as bonded within 1.22 times the sum of their covalent radii plus 0.1 Å, and hollows of different stacking aren't told apart.", "search": "The learned potential PET-MAD began 18 scans and 40 guesses with the bonds half made, and refined the lowest, which it also tried at 24 other places. Another learned potential climbed from 32 copies of the lowest tops. DFT tried 4 of the lowest paths, and a lower one may exist. Moves between sites and conformers are taken to be faster than the step. One calculator jumped between all these structures, which is the likely cause of any warning on its trajectory's energy.", "known_errors": ["Against 15 barriers of small molecules on Ru, Rh, Ir and NiAl, derived from measurements (three are those of functionals that match molecular beams, one of them RPBE), the mean absolute error was 0.41 eV (46% of the mean size) in rev-vdW-DF2, 0.50 (55%) in r²SCAN+rVV10, 0.35 (39%) in optB88-vdW and 0.16 (18%) in RPBE. On average rev-vdW-DF2 put the 7 from the gas 0.56 eV (77%) too low, the 5 splittings on the surface 0.29 eV (31%) too low and the 3 recombinations 0.28 eV (22%) too high. In rev-vdW-DF2, 29 differences between them of over 0.2 eV (0.87 on average) were 58% off, and 86% had the right sign. So rev-vdW-DF2 missed our pass mark (0.2 eV and 25%, with differences under 50% off and 85% right in sign). RPBE met it. Trends between faces are barely tested. No measured case had a halogen, a precursor or a large ligand, or was on Mo or a silicide.", "In all 26 whole reactions that were checked against tabulated enthalpies (of metal halides, carbonyls and RuO₄), all four methods put the way from the gaseous precursor to the film too far uphill, by a mean 1.6 to 1.9 eV a molecule (47% to 57% of the mean size). Their spread doesn't show this error, and how it's shared among the steps is unknown.", "A random 162 steps were searched again on PET-MAD alone, about three times as hard and from another seed. In rev-vdW-DF2 its top was over 0.1 eV lower (about 14% of a typical barrier) in 24, and that much higher in 11. Only 10 of the lower ones were converged saddles that lead to the products, and those were at most 0.5 eV lower.", "As a test of the program alone, VASP made r²SCAN+rVV10 single points on the same structures for 1099 steps of smaller fragments without spin. Its barriers differed from our DFT code's by a mean 0.004 eV (0.6% of their mean size), and by at most 0.03."], "outcome": "The top is a saddle that was converged on DFT's forces, with a negative curvature along its mode. DFT relaxations from its two sides gave the structures before and after it. Those could stop at 0.05 eV/Å, so either may be a shelf and no true minimum.", "top_above_the_reactants_eV": {"rev-vdW-DF2": 0.06, "r²SCAN+rVV10": 0.08, "optB88-vdW": 0.07, "RPBE": 0.04, "range": "0.04 eV, of values near zero (0.02 eV without RPBE)"}, "top_above_the_free_molecule_eV": {"rev-vdW-DF2": -2.96, "r²SCAN+rVV10": -3.35, "optB88-vdW": -2.9, "RPBE": -1.46, "range": "1.89 eV, 71% of their mean size (0.45 eV without RPBE)", "signs": "agree"}, "reaction_energy_eV": {"rev-vdW-DF2": -0.61, "r²SCAN+rVV10": -0.67, "optB88-vdW": -0.55, "RPBE": -0.67, "range": "0.12 eV, 19% of their mean size (0.12 eV without RPBE)", "signs": "agree"}, "rates": {"about": "By transition-state theory, at kT/h over the highest in free energy of the top and the two sides, with no tunnelling, diffusion or count of equivalent paths. Where two fragments meet, a constant is per site, and is to be multiplied by both coverages. The adsorbate's atoms vibrate harmonically on a rigid slab, with imaginary modes and those under 50 cm⁻¹ raised to that, which understates the entropy of what is loosely bound.", "°C": [200, 300, 400], "forward": {"rev-vdW-DF2_zero_point_change_to_the_top_eV": -0.03, "rev-vdW-DF2_prefactor_over_the_top_at_300_°C_per_s": "1.1e+13", "log10_rate_constant_per_s": {"rev-vdW-DF2": [12.7, 12.8, 12.9], "r²SCAN+rVV10": [12.5, 12.7, 12.8], "optB88-vdW": [12.6, 12.7, 12.8], "RPBE": [13.0, 13.0, 13.1], "range": [0.5, 0.3, 0.3], "range_without_RPBE": [0.2, 0.1, 0.1]}}, "backward": {"rev-vdW-DF2_zero_point_change_to_the_top_eV": 0.03, "rev-vdW-DF2_prefactor_over_the_top_at_300_°C_per_s": "1.7e+12", "log10_rate_constant_per_s": {"rev-vdW-DF2": [4.7, 6.0, 6.9], "r²SCAN+rVV10": [3.9, 5.4, 6.4], "optB88-vdW": [5.3, 6.5, 7.4], "RPBE": [4.3, 5.7, 6.7], "range": [1.4, 1.1, 1.0], "range_without_RPBE": [1.4, 1.1, 1.0]}}, "from_the_gas": {"about": "Of an ideal gas that is trapped at every collision, and then either leaves or takes this step, on 15 sites a nm².", "collisions_per_site_and_s_at_10_Pa": [8000.0, 7300.0, 6700.0], "log10_chance_per_collision": {"rev-vdW-DF2": [0.0, 0.0, 0.0], "r²SCAN+rVV10": [0.0, 0.0, 0.0], "optB88-vdW": [0.0, 0.0, 0.0], "RPBE": [0.0, 0.0, 0.0], "range": [0.0, 0.0, 0.0], "range_without_RPBE": [0.0, 0.0, 0.0]}}}, "in_rev-vdW-DF2": {"apart": {"Al(N(CH3)2)(CH3)2*": "Al to 3 Mo; C to 1 Mo; N to 1 Mo", "Al(N(CH3)2)(CH3)*": "Al to 6 Mo; N to 1 Mo", "CH3*": "C to 2 Mo"}, "along_the_path": {"before": {"eV_against_the_top_on_the_structures_mesh": -0.07, "parting_Al1–C2_Å": 2.19, "bonded": "Al to 3 Mo; C to 1 Mo; N to 1 Mo"}, "top": {"eV_against_the_top_on_the_structures_mesh": 0.0, "parting_Al1–C2_Å": 2.46, "bonded": "Al to 4 Mo; C to 1 Mo; N to 1 Mo"}, "after": {"eV_against_the_top_on_the_structures_mesh": -0.64, "parting_Al1–C2_Å": 3.94, "bonded": "Al to 5 Mo; C to 2 Mo; H to 1 Mo; N to 1 Mo"}}, "at_the_top": {"bonds_to_the_slab_Å": {"Al1–Mo(s)": [2.74, 2.79, 2.82, 3.22], "C2–Mo(s)": [2.25], "N14–Mo(s)": [2.16]}, "own_bonds_Å": {"Al1–C2": 2.46, "Al1–C6": 1.99, "Al1–N14": 2.05, "C10–N14": 1.47, "N14–C15": 1.48}, "bader_charge_e": -0.26, "bader_charges_e": {"Al1": 1.73, "C2": -0.56, "C6": -0.7, "C10": 0.3, "N14": -1.29, "C15": 0.3}, "work_function_eV": {"clean": 4.45, "with_it": 3.93}, "d_band_centre_of_the_bonded_atoms_when_clean_eV": -0.18, "largest_move_of_a_slab_atom_Å": 0.16, "wavenumbers_cm-1": "146i 70 78 87 112 135 141 162 165 185 206 236 251 262 286 291 361 378 474 510 534 589 634 652 883 1019 1068 1099 1116 1159 1167 1198 1340 1379 1381 1389 1393 1403 1411 1426 1433 1446 2794 2838 2879 2887 2895 2907 2937 2943 2955 2966 2992 2995", "structure_Å": "Al1 0.00 0.00 1.27; C2 0.23 -2.29 2.15; H3 1.25 -2.73 2.15; H4 -0.50 -3.07 2.47; H5 0.26 -1.58 2.99; C6 1.25 0.81 2.60; H7 1.19 1.91 2.57; H8 2.30 0.53 2.41; H9 0.99 0.49 3.62; C10 -2.03 1.72 2.46; H11 -1.53 1.90 3.43; H12 -1.60 2.39 1.70; H13 -3.10 1.99 2.57; N14 -1.88 0.32 2.04; C15 -2.38 -0.56 3.12; H16 -2.38 -1.61 2.79; H17 -1.76 -0.47 4.03; H18 -3.42 -0.29 3.38; Mo(s) -0.60 0.32 -1.43; Mo(s) 2.36 0.88 -0.73; Mo(s) -2.54 -0.43 0.13; Mo(s) -0.59 -2.38 0.05"}}, "notes": ["No barrier was sought between the gas and its adsorbed state."], "run_times": ["a search for a fragment's poses with the learned potential PET-MAD (84 atoms): 1,214 s on 16 vCPUs (Intel Xeon).", "a search for a step's saddles with the learned potential PET-MAD (84 atoms): 809 s on 16 vCPUs (AMD EPYC).", "rev-vdW-DF2 search for a saddle and its ends in our DFT code, with the learned potential PET-MAD choosing the steps, 2 runs (84 atoms): 435 to 1,579 s each on 16 vCPUs (AMD EPYC, Intel Xeon).", "rev-vdW-DF2 relaxation of a slab in our DFT code (66 atoms): 29 s on 16 vCPUs (AMD EPYC).", "rev-vdW-DF2 single point on a slab in our DFT code, with a search for lower electronic states, 3 runs (66 to 84 atoms): 16 to 1,098 s each on 16 vCPUs (AMD EPYC, Intel Xeon).", "r²SCAN+rVV10 single point on a slab in our DFT code, with a search for lower electronic states, 2 runs (66 to 84 atoms): 117 to 286 s each on 16 vCPUs (AMD EPYC, Intel Xeon).", "optB88-vdW single point on a slab in our DFT code, with a search for lower electronic states, 2 runs (66 to 84 atoms): 36 to 195 s each on 16 vCPUs (AMD EPYC, Intel Xeon).", "RPBE single point on a slab in our DFT code, with a search for lower electronic states, 2 runs (66 to 84 atoms): 34 to 146 s each on 16 vCPUs (AMD EPYC, Intel Xeon).", "searches for saddles and their ends with a learned potential, and not DFT (84 atoms): 11 s on one shared H100.", "rev-vdW-DF2 force constants of an adsorbate by finite differences in our DFT code, 3 runs (84 atoms): 592 to 973 s each on 16 vCPUs (AMD EPYC, Intel Xeon)."]}